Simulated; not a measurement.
{"fragment": "CH3O", "formula": "CH3O", "face": "Mo(110)", "about": "Part of a network of reactions for the thermal atomic layer deposition of Mo on itself. The slab was cut from the crystal at rev-vdW-DF2's lattice (a = 3.149 Å), and is 6.7 Å thick, with its lowest 50% of atoms held. In rev-vdW-DF2's tests of this slab with Cl, CO and an adatom, a finer k-mesh than the energies' moved an energy of adsorption by up to 0.03 eV (1.5%), a wider cell (where the site was the same) by 0.02 eV (0.8%), and more held layers by 0.02 eV (0.9%), where the percentages are of those energies' mean size. ", "method": "Plane-wave PAW DFT. rev-vdW-DF2 made the structures and vibrations, from starts that learned potentials proposed, and r²SCAN+rVV10, optB88-vdW and RPBE are single points on those structures. optB88-vdW is close kin to rev-vdW-DF2, so their agreement shows little, and RPBE has no dispersion, so it binds large fragments too weakly. A star marks what is adsorbed. Each fragment is alone in its cell on a clean face, where a film that grows is crowded and rough. Energies are electronic, with no zero-point energy unless they say so. The slab is Mo64, with its lowest 32 atoms held, in a cell of 1.12 nm² by 22.5 Å, with a dipole correction. Its k-mesh is 2×2 shifted for structures and 3×3 for energies, which are extrapolated from a Gaussian smearing of 0.2 eV. Each energy had a search for lower electronic states. rev-vdW-DF2's also tested for a magnet, and the other methods have spin only where it found one. Free molecules and solids were relaxed in rev-vdW-DF2 too, in cells and meshes of their own, and each method has one cutoff for them and the slab. Atoms count as bonded within 1.22 times the sum of their covalent radii plus 0.1 Å, and hollows of different stacking aren't told apart. Wavenumbers are with the slab held still, so by the reduced mass the stretch of a bond to one of its atoms is too low, by up to about half where that atom is much the lighter.", "search": "The learned potential PET-MAD relaxed 40 starts, which were made by docking it at random sites. It then tried 16 changes to the lowest. Another learned potential relaxed 96 more starts. DFT relaxed 4 of the proposed structures.", "known_errors": ["Against 9 binding energies of H, O and small molecules on Ru, Rh and Ir, derived from measurements, the mean absolute error was 0.33 eV (29% of the mean size) in rev-vdW-DF2, 0.49 (43%) in r²SCAN+rVV10, 0.33 (29%) in optB88-vdW and 0.29 (25%) in RPBE. In rev-vdW-DF2, all of them were too strong. RPBE's error is mostly that of NH₃ and two alkanes, which it binds too weakly or not at all. In rev-vdW-DF2, 7 differences between them of over 0.2 eV (0.61 on average) were 25% off, and 100% had the right sign. So rev-vdW-DF2 missed our pass mark (0.2 eV and 25%, with differences under 50% off and 85% right in sign). Trends between faces are barely tested. No measured case had a halogen, a precursor or a large ligand, or was on Mo or a compound.", "A random 75 early fragments were searched again, about three times as hard and from another seed. In rev-vdW-DF2 that found a state over 0.1 eV lower (3% of a mean formation energy) in 6 of them, by at most 0.8 eV. The larger ones among them had had about 50 to 65 starts on PET-MAD, where later ones have 112."], "first_starts_that_became_something_else_on_PET-MAD": {"CO* + 3 H*": 2}, "formation_energy_eV": {"reaction": "CH4(g) + H2O(g) → CH3O* + 1.5 H2(g)", "rev-vdW-DF2": -0.54, "r²SCAN+rVV10": -0.57, "optB88-vdW": -0.63, "RPBE": 0.31, "range": "0.94 eV, 183% of their mean size (0.09 eV without RPBE)", "signs": "differ, but only by RPBE's"}, "in_rev-vdW-DF2": {"bonded": "O to 3 Mo", "bonds_to_the_slab_Å": {"O5–Mo(s)": [2.13, 2.21, 2.22]}, "own_bonds_Å": {"C1–H2": 1.1, "C1–H3": 1.1, "C1–H4": 1.1, "C1–O5": 1.45}, "bader_charge_e": -0.62, "bader_charges_e": {"C1": 0.44, "H2": 0.03, "H3": 0.03, "H4": 0.03, "O5": -1.16}, "work_function_eV": {"clean": 4.84, "with_it": 4.36}, "d_band_centre_of_the_bonded_atoms_when_clean_eV": -0.21, "largest_move_of_a_slab_atom_Å": 0.11, "wavenumbers_cm-1": "111 114 139 291 301 343 964 1130 1131 1407 1428 1430 2928 3017 3017", "structure_Å": "C1 0.00 0.00 2.87; H2 -0.97 -0.41 3.20; H3 0.83 -0.61 3.25; H4 0.11 1.04 3.20; O5 0.04 -0.03 1.42; Mo(s) 1.58 0.79 0.05; Mo(s) -1.27 0.90 0.03; Mo(s) -0.22 -1.75 0.05"}, "run_times": ["a search for a fragment's poses with the learned potential PET-MAD (69 atoms): 102 s on 16 vCPUs (AMD EPYC).", "relaxations with a learned potential, and not DFT (69 atoms): 14 s on one shared H100.", "rev-vdW-DF2 relaxation of a slab, 5 runs (64 to 69 atoms): 29 to 114 s each on 16 vCPUs (AMD EPYC).", "rev-vdW-DF2 single point on a slab, with a search for lower electronic states, 3 runs (64 to 69 atoms): 19 to 242 s each on 16 vCPUs (AMD EPYC).", "r²SCAN+rVV10 single point on a slab, with a search for lower electronic states, 2 runs (64 to 69 atoms): 121 to 123 s each on 16 vCPUs (AMD EPYC).", "optB88-vdW single point on a slab, with a search for lower electronic states, 2 runs (64 to 69 atoms): 37 to 47 s each on 16 vCPUs (AMD EPYC).", "RPBE single point on a slab, with a search for lower electronic states, 2 runs (64 to 69 atoms): 32 to 36 s each on 16 vCPUs (AMD EPYC).", "rev-vdW-DF2 force constants of an adsorbate by finite differences in the DFT code (69 atoms): 369 s on 16 vCPUs (AMD EPYC)."]}